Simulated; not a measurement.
{"formula": "Mg6Bi2PN", "space_group": "Fm-3m", "property": "refractive index and optical absorption", "method": {"name": "r²SCAN by independent particles, moved to HSE06's gap, without excitons, local fields, phonons or spin–orbit coupling", "program": "dft", "known_error": "In our test on PbTe, whose gap spin–orbit coupling nearly closes, this method falsely made it a solar cell of 28% efficiency."}, "notes": ["The onsets share the error of HSE06's gap. In our tests on 56 compounds of Tl, Pb or Bi, HSE06 without spin–orbit coupling missed the measured gap by 0.5 eV on average, and was usually too wide.", "The remaining notes are on the crystal's structure and ground state.", "The ground state's two gaps alone don't show whether spin–orbit coupling has inverted the bands.", "Without spin–orbit coupling, the gap in r²SCAN of a compound of Pb, Bi or Po can be far wider than the real one, as it is in PbTe and Bi₂Te₃.", "With spin–orbit coupling a gap in r²SCAN is usually too narrow, unless the bands are inverted, so it needn't be nearer the real one than the gap without."], "caution": "Some of these results are doubtful; see the notes after them.", "structure": {"cell": {"a": 9.273}, "sites": [["Mg", "24e", 0.27, 0, 0], ["Bi", "8c", 0.25, 0.25, 0.25], ["P", "4a", 0, 0, 0], ["N", "4b", 0.5, 0.5, 0.5]], "relaxed_in": "r²SCAN", "starting_structure": "a calculated one from the Materials Project"}, "values": {"refractive_index_at_long_wavelengths": 3.83, "electronic_permittivity": 14.6, "refractive_index_at_589_nm": 4.77, "abbe_number": null, "onset_of_direct_absorption_at_1_per_μm_eV": 1.03, "onset_above_band_gap_eV": 0.06, "onset_of_direct_absorption_at_10_per_μm_eV": 1.77, "direct_absorption_at_589_nm_per_μm": 22, "efficiency_of_an_ideal_solar_cell_0.5_μm_thick_by_direct_absorption_percent": 29.8}, "ground_state": {"method": "r²SCAN", "program": "dft", "energy_above_hull_meV_per_atom": 35, "magnetic_order": "none"}, "notes_on_the_results": {"notes": ["Spin–orbit coupling takes much of HSE06's gap, so this spectrum, which lacks it, may be far from the real one.", "Every transition is moved up by 0.05 eV, which makes the least direct gap 0.97 eV, as in HSE06. That is also its band gap.", "The transition across r²SCAN's least direct gap, at Γ, is allowed: its Kane energy 2|p|²/m is 15.25 eV, as a mean over polarisations. That is summed over the 3 transitions within about 0.03 eV of the lowest. Another strong transition lies only 0.10 eV higher, and isn't counted.", "Up to 8 eV, the mean ε₂, smoothed, has a peak of 24 at 3.3 eV.", "Light of 589 nm lies above the direct gap, so the index there is the real part of a complex one, which we haven't tested and which can change fast with the wavelength. The index rises by 0.4138 from 656 to 486 nm, for an Abbe number of 9.1, which doesn't count, since the crystal absorbs at or near those wavelengths.", "Sunlight (AM1.5G) offers 49.7 mA/cm² above the band gap of 0.97 eV, of which a film 500 nm thick on a mirror, with no reflection at its front, absorbs 47.3. With only the radiative loss of a perfect absorber with that gap, a film's efficiency would be 29.8%.", "Spin–orbit coupling, which is left out, narrows the least direct gap by 0.42 eV, and may move the onsets by as much. A solar cell's efficiency could be far from this one.", "Spin–orbit coupling may invert these bands, which would make this spectrum's edge false."]}, "run_times": {"this_property": ["HSE06 single point with band energies (10 atoms, 4×4×4 k-mesh, bands at 1 k-point): 20 s on 16 vCPUs (AMD EPYC).", "r²SCAN single point with independent-particle optics, 2 runs (10 atoms, 6×6×6 k-mesh): 13 s (1 k-point for the optics, 15 empty bands) and 48 s (39 empty bands) on 4 vCPUs (AMD EPYC).", "Together these used 9.4 vCPU-minutes."]}}